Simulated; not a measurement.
{"material": "amorphous Ge₀.₆Al₀.₄O₁.₁N₀.₄₇ on monolayer WS₂", "family": "amorphous insulators on monolayer channels", "design": {"channel": "WS2", "host": "Ge", "guest": "Al", "share": 0.4, "nitrogen": 0.3}, "what": "one cell of amorphous Ge₀.₆Al₀.₄O₁.₁N₀.₄₇", "formula": "Al19Ge29N23O52", "method": "Quenched from the melt with the learned potential PET-MAD, which also gave the vibrations, and relaxed with its cell in r²SCAN (our DFT code). The gap with vibrations is from one snapshot, so its difference from the gap at rest is noisy. A gap is at Γ. It passes over one filled level for every 20 anions, and up to as many empty ones that are spread over fewer than ten atoms. The optical permittivity is from r²SCAN in VASP.", "check_against_measurements": {"summary": "This method failed its check, against 20 barriers for holes by photoemission on MoS₂ and WS₂ of one or more layers. A change of insulator was 1.31 eV off (root mean square), where 0.5 was allowed and predicting no change gives 1.28. The values were 1.0 eV off, and the worst, one each of TiO₂ and ZnO, 2.5 eV. Three changes of channel on silica were 0.95 eV off, against 0.57. Six conduction edges by internal photoemission were from 0.4 eV too low to 1.4 eV too high. These figures are from before hydrogen was tethered to the anions in the melt. The channel's gap, which the barrier for electrons subtracts, is unchecked, as are the density, the permittivity and the bonds.", "properties": {}}, "caveats": ["By our own rule, a cell is partly crystallised if its cations' strongest Bragg peak is over half a perfect crystal's. Glassy ones have 0.15 to 0.4 of it, and some lie between.", "The hybrid's gaps of these glasses can miss those of real films by about 2 eV either way. Silica's is 9.9 eV against a measured 8.9 (Afanas'ev and Stesmans, 2000)."], "quench_ps": 14.7, "partly_crystallised": false, "density_g_cm3": 3.825, "optical_permittivity_zz": 3.146, "gap_ev": {"r2scan": 2.866, "hse06": 3.879, "dielectric_dependent_pbe0": 5.248, "dielectric_dependent_pbe0_with_vibrations": 4.841}, "cations": {"Al": {"anions_around": 4.158, "median_bond_angstrom": 1.809}, "Ge": {"anions_around": 4.103, "median_bond_angstrom": 1.809}}, "largest_force_left_ev_angstrom": 0.062, "structure_from_learned_potential": {"lattice_angstrom": [[11.79, 0.0, 0.0], [0.0, 11.79, 0.0], [0.0, 0.0, 11.79]], "sites_fractional": [["Al", 0.8381, 0.7742, 0.8107], ["O", 0.2842, 0.6155, 0.6254], ["O", 0.2136, 0.7799, 0.8056], ["N", 0.8509, 0.958, 0.2417], ["Ge", 0.9316, 0.3189, 0.2331], ["Al", 0.6611, 0.5825, 0.022], ["O", 0.7108, 0.8611, 0.6123], ["Ge", 0.3921, 0.0513, 0.6436], ["Ge", 0.3209, 0.4106, 0.4687], ["Ge", 0.5664, 0.847, 0.5829], ["Ge", 0.3185, 0.1472, 0.0428], ["O", 0.9949, 0.3939, 0.4715], ["O", 0.8878, 0.4554, 0.2682], ["O", 0.4568, 0.4316, 0.5171], ["O", 0.3928, 0.6766, 0.8183], ["Al", 0.9624, 0.9848, 0.7026], ["Ge", 0.9014, 0.2093, 0.9747], ["N", 0.8786, 0.4841, 0.6912], ["Al", 0.0494, 0.586, 0.9224], ["Ge", 0.9785, 0.7578, 0.561], ["N", 0.7132, 0.0127, 0.4217], ["Ge", 0.138, 0.1434, 0.8582], ["O", 0.0893, 0.287, 0.2528], ["N", 0.4788, 0.1101, 0.3343], ["N", 0.8624, 0.0603, 0.0057], ["O", 0.5662, 0.5677, 0.6865], ["O", 0.7002, 0.191, 0.2578], ["Ge", 0.2823, 0.5722, 0.2557], ["O", 0.5964, 0.2451, 0.8964], ["N", 0.8816, 0.3154, 0.087], ["O", 0.2397, 0.3797, 0.5855], ["N", 0.269, 0.7758, 0.4431], ["O", 0.0589, 0.3817, 0.6947], ["Ge", 0.7877, 0.6004, 0.6667], ["O", 0.6442, 0.3598, 0.6932], ["O", 0.9625, 0.4653, 0.9168], ["O", 0.2966, 0.2933, 0.372], ["N", 0.3165, 0.9371, 0.7074], ["O", 0.0716, 0.1884, 0.5591], ["Al", 0.3696, 0.2641, 0.813], ["Ge", 0.9946, 0.4824, 0.5875], ["N", 0.6009, 0.2259, 0.4852], ["N", 0.4278, 0.6225, 0.2808], ["Ge", 0.6952, 0.2458, 0.6021], ["Ge", 0.7748, 0.9668, 0.9228], ["Ge", 0.5972, 0.1224, 0.817], ["O", 0.0525, 0.8686, 0.6413], ["Al", 0.8481, 0.4554, 0.0136], ["Al", 0.5763, 0.2467, 0.3254], ["Ge", 0.8024, 0.94, 0.5224], ["O", 0.3336, 0.1418, 0.5454], ["O", 0.5744, 0.6664, 0.9395], ["O", 0.4536, 0.1348, 0.7604], ["N", 0.0582, 0.6271, 0.5441], ["O", 0.9467, 0.6949, 0.8805], ["Al", 0.4718, 0.9931, 0.2226], ["O", 0.5973, 0.5216, 0.1343], ["O", 0.7578, 0.6227, 0.5256], ["Ge", 0.5324, 0.5072, 0.2623], ["Al", 0.3289, 0.1444, 0.3952], ["O", 0.5026, 0.3632, 0.2761], ["N", 0.5448, 0.7555, 0.4585], ["O", 0.1012, 0.8661, 0.2698], ["O", 0.6356, 0.526, 0.3686], ["Al", 0.9502, 0.3654, 0.8015], ["Al", 0.0795, 0.7449, 0.1758], ["O", 0.7208, 0.6786, 0.778], ["Al", 0.5233, 0.9511, 0.0122], ["Ge", 0.2272, 0.9003, 0.3364], ["N", 0.018, 0.2311, 0.8781], ["O", 0.5772, 0.9231, 0.1456], ["N", 0.376, 0.889, 0.2895], ["O", 0.0428, 0.085, 0.1481], ["Ge", 0.6625, 0.6606, 0.4195], ["O", 0.0433, 0.6361, 0.0611], ["Ge", 0.9408, 0.9781, 0.1192], ["O", 0.8876, 0.7245, 0.6745], ["Ge", 0.4111, 0.7573, 0.3644], ["Al", 0.5078, 0.4339, 0.6561], ["N", 0.2419, 0.5252, 0.4014], ["Ge", 0.5738, 0.0756, 0.4586], ["Ge", 0.792, 0.085, 0.3071], ["O", 0.956, 0.6986, 0.2588], ["O", 0.1671, 0.5528, 0.8419], ["Ge", 0.2558, 0.6368, 0.767], ["O", 0.8886, 0.0384, 0.5911], ["Al", 0.8738, 0.8156, 0.3108], ["Al", 0.9524, 0.251, 0.4931], ["O", 0.4198, 0.3879, 0.7602], ["Al", 0.1702, 0.9011, 0.729], ["N", 0.8995, 0.837, 0.4603], ["Al", 0.2378, 0.3229, 0.2323], ["O", 0.271, 0.4505, 0.1743], ["O", 0.686, 0.1282, 0.6981], ["N", 0.6274, 0.9984, 0.9], ["O", 0.4196, 0.8789, 0.9364], ["Ge", 0.1591, 0.2726, 0.6421], ["O", 0.7568, 0.7049, 0.3083], ["O", 0.8356, 0.2672, 0.5786], ["Ge", 0.3801, 0.8359, 0.8062], ["O", 0.7132, 0.4654, 0.9358], ["O", 0.523, 0.8027, 0.7252], ["O", 0.0852, 0.015, 0.7835], ["N", 0.8134, 0.6051, 0.0788], ["Ge", 0.5589, 0.6645, 0.7954], ["N", 0.1999, 0.0589, 0.3566], ["O", 0.4276, 0.0537, 0.0833], ["N", 0.9911, 0.8418, 0.0762], ["Al", 0.8487, 0.5947, 0.2358], ["O", 0.7827, 0.8173, 0.9545], ["O", 0.822, 0.2921, 0.8577], ["Al", 0.6831, 0.3506, 0.8451], ["O", 0.2754, 0.1953, 0.1735], ["O", 0.3621, 0.2561, 0.9584], ["O", 0.2109, 0.686, 0.2053], ["Ge", 0.2079, 0.6426, 0.4955], ["O", 0.8584, 0.9263, 0.7941], ["Ge", 0.0801, 0.128, 0.2858], ["Ge", 0.9067, 0.7249, 0.0275], ["N", 0.5074, 0.9857, 0.5648], ["O", 0.2111, 0.0733, 0.9673], ["N", 0.2324, 0.2079, 0.7575], ["N", 0.9256, 0.186, 0.3404]]}, "structure_after_r2scan": {"lattice_angstrom": [[11.892, 0.184, -0.162], [0.184, 11.577, 0.1], [-0.162, 0.1, 11.904]], "sites_fractional": [["Al", 0.841, 0.7751, 0.8098], ["O", 0.2844, 0.612, 0.6304], ["O", 0.2191, 0.7801, 0.8052], ["N", 0.8482, 0.9594, 0.2409], ["Ge", 0.9286, 0.3172, 0.2326], ["Al", 0.6646, 0.585, 0.0238], ["O", 0.7102, 0.8582, 0.6122], ["Ge", 0.3913, 0.0531, 0.6419], ["Ge", 0.3178, 0.4057, 0.4675], ["Ge", 0.5663, 0.8442, 0.5832], ["Ge", 0.3199, 0.1496, 0.0408], ["O", 0.9931, 0.3923, 0.4747], ["O", 0.8814, 0.4529, 0.2718], ["O", 0.4514, 0.4288, 0.5194], ["O", 0.3989, 0.6736, 0.8174], ["Al", 0.9618, 0.9874, 0.7036], ["Ge", 0.9078, 0.2101, 0.974], ["N", 0.8838, 0.4817, 0.6913], ["Al", 0.0558, 0.5849, 0.9279], ["Ge", 0.9801, 0.7575, 0.5645], ["N", 0.7101, 0.0093, 0.4189], ["Ge", 0.1419, 0.1419, 0.8572], ["O", 0.0857, 0.286, 0.2542], ["N", 0.4775, 0.1082, 0.3316], ["N", 0.8618, 0.0628, 0.0036], ["O", 0.5675, 0.5682, 0.6871], ["O", 0.6963, 0.1954, 0.2576], ["Ge", 0.2799, 0.5737, 0.258], ["O", 0.6002, 0.2483, 0.893], ["N", 0.8856, 0.3155, 0.0857], ["O", 0.2307, 0.3755, 0.5767], ["N", 0.2705, 0.7752, 0.445], ["O", 0.0639, 0.3786, 0.6976], ["Ge", 0.7921, 0.6015, 0.6671], ["O", 0.6421, 0.3592, 0.6925], ["O", 0.966, 0.467, 0.9178], ["O", 0.2974, 0.2932, 0.3663], ["N", 0.3164, 0.9385, 0.7043], ["O", 0.0648, 0.1814, 0.5651], ["Al", 0.3675, 0.2668, 0.81], ["Ge", 0.9977, 0.4802, 0.5895], ["N", 0.5964, 0.2252, 0.483], ["N", 0.4244, 0.6207, 0.2837], ["Ge", 0.6913, 0.2451, 0.5997], ["Ge", 0.7768, 0.9693, 0.9201], ["Ge", 0.5971, 0.1241, 0.8148], ["O", 0.0521, 0.869, 0.6428], ["Al", 0.8529, 0.4573, 0.0109], ["Al", 0.5718, 0.2468, 0.3231], ["Ge", 0.7993, 0.9373, 0.5236], ["O", 0.3316, 0.1461, 0.5411], ["O", 0.5813, 0.6742, 0.9373], ["O", 0.4546, 0.1384, 0.7557], ["N", 0.0616, 0.6253, 0.5488], ["O", 0.9523, 0.6969, 0.8823], ["Al", 0.47, 0.9876, 0.2216], ["O", 0.6019, 0.5326, 0.1384], ["O", 0.7606, 0.6217, 0.5263], ["Ge", 0.5338, 0.5104, 0.2609], ["Al", 0.3289, 0.141, 0.3918], ["O", 0.499, 0.3666, 0.2692], ["N", 0.5462, 0.7536, 0.4589], ["O", 0.0955, 0.8686, 0.2757], ["O", 0.6348, 0.5224, 0.371], ["Al", 0.9553, 0.3679, 0.8024], ["Al", 0.0759, 0.7467, 0.1802], ["O", 0.7252, 0.6783, 0.7767], ["Al", 0.5263, 0.9481, 0.0133], ["Ge", 0.225, 0.8989, 0.3369], ["N", 0.0239, 0.2327, 0.8822], ["O", 0.574, 0.9118, 0.1487], ["N", 0.3722, 0.8892, 0.2909], ["O", 0.0367, 0.0875, 0.1509], ["Ge", 0.6645, 0.6582, 0.4185], ["O", 0.0457, 0.6328, 0.0659], ["Ge", 0.9375, 0.9797, 0.1214], ["O", 0.89, 0.7251, 0.6758], ["Ge", 0.4106, 0.7548, 0.3674], ["Al", 0.504, 0.4362, 0.6572], ["N", 0.2404, 0.5274, 0.4016], ["Ge", 0.5717, 0.0736, 0.4573], ["Ge", 0.7889, 0.0858, 0.3085], ["O", 0.954, 0.6979, 0.2595], ["O", 0.1739, 0.5528, 0.8502], ["Ge", 0.2612, 0.6322, 0.7716], ["O", 0.8826, 0.0377, 0.5911], ["Al", 0.8701, 0.8146, 0.3131], ["Al", 0.9468, 0.2493, 0.4936], ["O", 0.414, 0.3932, 0.7572], ["Al", 0.172, 0.9027, 0.726], ["N", 0.8977, 0.8355, 0.4614], ["Al", 0.2308, 0.3229, 0.2297], ["O", 0.2595, 0.4547, 0.1749], ["O", 0.6861, 0.1266, 0.6992], ["N", 0.628, 0.9984, 0.902], ["O", 0.4228, 0.883, 0.9325], ["Ge", 0.1583, 0.2666, 0.6389], ["O", 0.7561, 0.7036, 0.3092], ["O", 0.8279, 0.2687, 0.5704], ["Ge", 0.381, 0.8349, 0.8057], ["O", 0.7145, 0.4668, 0.9364], ["O", 0.5248, 0.8039, 0.7243], ["O", 0.0858, 0.0156, 0.783], ["N", 0.8169, 0.6058, 0.077], ["Ge", 0.5653, 0.665, 0.7948], ["N", 0.1987, 0.059, 0.3569], ["O", 0.4313, 0.0543, 0.0827], ["N", 0.9901, 0.8432, 0.077], ["Al", 0.8478, 0.5954, 0.234], ["O", 0.7859, 0.8172, 0.9511], ["O", 0.8275, 0.2941, 0.8561], ["Al", 0.6876, 0.3517, 0.8437], ["O", 0.2731, 0.1977, 0.1672], ["O", 0.3622, 0.2577, 0.954], ["O", 0.2116, 0.6951, 0.2074], ["Ge", 0.2088, 0.6417, 0.4993], ["O", 0.86, 0.93, 0.7944], ["Ge", 0.075, 0.1263, 0.2885], ["Ge", 0.91, 0.7247, 0.027], ["N", 0.506, 0.9863, 0.5643], ["O", 0.2165, 0.0706, 0.9679], ["N", 0.2346, 0.2026, 0.7559], ["N", 0.9239, 0.1849, 0.3408]]}, "run_times": ["r²SCAN and HSE06 on the channel in our DFT code, 2 runs (3 to 12 atoms): 22 to 28 s each on 16 vCPUs (AMD EPYC, Intel Xeon).", "melt, quench and vibrations of the glass with PET-MAD, 6 runs (123 atoms): 1,290 to 2,899 s each on 4 vCPUs (AMD EPYC, Intel Xeon).", "r²SCAN relaxation of the glass in our DFT code, 6 runs (123 atoms): 88 to 394 s each on 16 vCPUs (AMD EPYC, Intel Xeon).", "levels of the glass in our DFT code, once with HSE06 and twice with dielectric-dependent PBE0, 6 runs (123 atoms): 463 to 954 s each on 16 vCPUs (AMD EPYC, Intel Xeon).", "melt and quench of the film with PET-MAD, 16 runs (145 atoms): 1,821 to 4,746 s each on 4 vCPUs (AMD EPYC).", "relaxation of the sheet on the film with PET-MAD and D3, 16 runs (181 atoms): 379 to 805 s each on 4 vCPUs (AMD EPYC).", "r²SCAN+rVV10 relaxation of the stack in our DFT code, 16 runs (181 atoms): 72 to 494 s each on 16 vCPUs (AMD EPYC, Intel Xeon)."]}